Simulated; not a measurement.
{"formula": "Mg6Pd2Pt", "space_group": "P-3m1", "property": "Bader charges", "method": {"name": "r²SCAN, with Bader's analysis of the density", "program": "our DFT code", "known_error": "In our tests on over 100 crystals, our DFT code's and VASP's mean charges of an element differed by 0.01 e in the median, and by about 0.3 e at most, in perchlorates, where our DFT code's match a calculation with all the electrons."}, "notes": ["Sites are numbered by element in the order of the structure's list, and are given only where an element's atoms differ by 0.05 e or more.", "A Bader charge is not an oxidation state: in a salt it's usually smaller, and in an alloy it also counts how the atoms share the space.", "Our own script averages the atoms' charges, and gives any maximum of the density on a bond between two like atoms of a non-metal or metalloid to those atoms.", "Electrons between the atoms, as in an electride, count as an atom's unless the density has a maximum there.", "The values leave out spin–orbit coupling."], "values": {"mean_charges_e": {"Mg": 1.48, "Pd": -3.12, "Pt": -2.61}, "charges_of_unlike_sites_e": {"Mg1": 1.47, "Mg2": 1.58, "Mg3": 1.38}, "mean_basin_volumes_Å3": {"Mg": 6.8, "Pd": 41.1, "Pt": 34.2}}, "structure": {"cell": {"a": 4.586, "c": 8.647}, "sites": [["Mg", "2c", 0, 0, 0.2987], ["Mg", "2d", "1/3", "2/3", 0.0864], ["Mg", "2d", "1/3", "2/3", 0.437], ["Pd", "2d", "1/3", "2/3", 0.7532], ["Pt", "1a", 0, 0, 0]], "relaxed_in": "r²SCAN", "starting_structure": "a calculated one from the Alexandria database"}, "ground_state": {"method": "r²SCAN", "program": "our DFT code", "energy_above_hull_meV_per_atom": 74, "magnetic_order": "none"}, "run_times": {"this_property": ["Our DFT code, r²SCAN single point with Bader charges (9 atoms, 726 k-points): 30 s on 4 vCPUs (Intel Xeon)."]}}